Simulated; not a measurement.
{"formula": "Cr3CoAs4", "space_group": "P2/m", "property": "plasma frequency and Fermi velocity", "method": {"name": "r²SCAN", "program": "The DFT code and BoltzTraP2 26.3.1", "known_error": "In our tests on 28 metals, its plasma frequencies missed the measured ones by 13% in the median and were mostly too high, most of all in the magnets Fe and FeSn, at 1.7 and 2.6 times the measured."}, "notes": ["BoltzTraP2 interpolated the bands from 3325 irreducible k-points. The sums over the Fermi surface are at 300 K, without spin–orbit coupling. The plasma frequency is Drude's, unscreened. All electrons are taken to have one mean free path λ, which isn't calculated. Correlations that make electrons heavier are left out.", "These are the figures of the magnetic order that is given, and can change much with that order.", "The remaining notes are on the crystal's structure and ground state.", "r²SCAN puts the magnetic metals Cr, Fe and Co too low in energy beside many of their compounds, so one that has been made can seem unstable, most of all where that element is among its competing phases.", "r²SCAN can give a metal moments that are too large, or that the real one lacks, and can choose the wrong order.", "r²SCAN's large moments on Cr made several metals' volumes over 5% too large in our tests."], "caution": "The crystal's structure or ground state is in some doubt; see the notes after the results.", "structure": {"cell": {"a": 5.377, "b": 3.693, "c": 6.422, "beta": 90.19}, "sites": [["Cr", "1a", 0, 0, 0], ["Cr", "1d", 0.5, 0, 0], ["Cr", "1f", 0, 0.5, 0.5], ["Co", "1h", 0.5, 0.5, 0.5], ["As", "2m", 0.267, 0, 0.6598], ["As", "2n", 0.2575, 0.5, 0.1735]], "relaxed_in": "r²SCAN", "starting_structure": "a calculated one, made by putting other elements into a structure from the Materials Project or the Crystallography Open Database and relaxing it with the learned potential PET-OMat"}, "values": {"plasma_frequency_eV": 3.41, "rms_fermi_velocity_1e5_m_per_s": 4.21, "resistivity_times_mean_free_path_1e-16_ohm_m2": 19.9, "lowest_plasma_frequency_eV": 3.18, "highest_plasma_frequency_eV": 3.61, "resistivity_times_mean_free_path_along_best_axis_1e-16_ohm_m2": 17.1, "resistivity_times_mean_free_path_along_worst_axis_1e-16_ohm_m2": 23.0, "spin_polarisation_of_current_percent": 4}, "ground_state": {"method": "r²SCAN", "program": "dft", "energy_above_hull_meV_per_atom": 37, "magnetic_order": "ferrimagnetic"}, "notes_on_the_results": {"notes": ["The plasma frequency is 3.61 eV along b, 3.41 at 21° from [10−1] and 3.18 at 11° from [101], with a root mean square of 3.41.", "The resistivity times λ is 17.1 × 10⁻¹⁶ Ω m² along b, 20.4 at 9° from [10−1] and 23.0 along [101], with a harmonic mean of 19.9.", "The mean plasma frequency is 2.46 eV for the majority spin and 2.36 eV for the minority spin, which add in squares. In these sums the two spins have 0.30 and 0.09 states per eV and atom, with root-mean-square velocities of 3.48 and 5.99 × 10⁵ m/s. With one relaxation time, the current's spin polarisation is 4%, in favour of the majority spin.", "The remaining notes are on the crystal's structure and ground state.", "The crystal's relaxation began in space group Pm with 8 atoms in the primitive cell, and ended within 0.03 Å of the higher symmetry of space group P2/m.", "A non-collinear magnetic order, of which none was calculated, is likely to be lower.", "Against the structure on which the magnetic orders were first compared, the lowest one's relaxation strains the crystal by up to 3.7% and shifts atoms by up to 0.10 Å."]}, "run_times": {"this_property": ["r²SCAN single point with band energies, 11 runs (8 atoms, 672 k-points, spin-polarised): from 24 s (bands at 155 k-points) to 50 s (bands at 831 k-points) on 16 vCPUs (AMD EPYC), summing to 6.4 min.", "BoltzTraP2, band interpolation and Boltzmann transport, 3 runs (8 atoms, 8 bands): from 7 s (155 irreducible k-points) to 13 s (1,160 irreducible k-points) on 4 vCPUs (AMD EPYC), summing to 27 s.", "BoltzTraP2, band interpolation and Boltzmann transport (8 atoms, 8 bands, 3,325 irreducible k-points): 27 s on 32 vCPUs (AMD EPYC).", "Together these used 2.0 vCPU-hours."]}}